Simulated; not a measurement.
{"formula": "LaRhIn4", "space_group": "Pmma", "property": "Bader charges", "method": {"name": "r²SCAN, with Bader's analysis of the density", "program": "our DFT code", "known_error": "In our tests on over 100 crystals, our DFT code's and VASP's mean charges of an element differed by 0.01 e in the median, and by about 0.3 e at most, in perchlorates, where our DFT code's match a calculation with all the electrons."}, "notes": ["Sites are numbered by element in the order of the structure's list, and are given only where an element's atoms differ by 0.05 e or more.", "A Bader charge is not an oxidation state: in a salt it's usually smaller, and in an alloy it also counts how the atoms share the space.", "Our own script averages the atoms' charges, and gives any maximum of the density on a bond between two like atoms of a non-metal or metalloid to those atoms.", "Electrons between the atoms, as in an electride, count as an atom's unless the density has a maximum there."], "caution": "The crystal's structure or ground state is in some doubt; see the notes after the results.", "values": {"mean_charges_e": {"La": 1.38, "Rh": -1.06, "In": -0.08}, "charges_of_unlike_sites_e": {"In1": 0.17, "In2": -0.16, "In3": -0.16}, "mean_basin_volumes_Å3": {"La": 24.6, "Rh": 21.5, "In": 23.7}}, "structure": {"cell": {"a": 8.463, "b": 4.453, "c": 7.48}, "sites": [["La", "2e", 0.25, 0, 0.3874], ["Rh", "2e", 0.25, 0, 0.798], ["In", "2a", 0, 0, 0], ["In", "2f", 0.25, 0.5, 0.0564], ["In", "4j", 0.0655, 0.5, 0.6867]], "relaxed_in": "r²SCAN", "starting_structure": "a calculated one from the Alexandria database"}, "ground_state": {"method": "r²SCAN", "program": "our DFT code", "energy_above_hull_meV_per_atom": 28, "magnetic_order": "none"}, "notes_on_the_results": {"notes": ["The remaining notes are on the crystal's structure and ground state.", "The crystal lies 28 meV per atom above another structure of this formula, one from Alexandria in space group Cmcm."]}, "run_times": {"this_property": ["Our DFT code, r²SCAN single point with Bader charges (12 atoms, 320 k-points): 17 s on 16 vCPUs (Intel Xeon)."]}}